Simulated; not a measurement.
{"formula": "NaAuBr4", "space_group": "P2_1/c", "property": "orbital make-up of the electronic states", "method": {"name": "r²SCAN+rVV10, with Löwdin's projections of the states", "program": "our DFT code", "known_error": "In our tests on 61 crystals, our DFT code and VASP agreed within 0.05 eV on a centre and 1 point on a share nine times in ten, but another choice of orbitals often changes a share by 10 to 60% of itself, and typically moves a centre by 0.1 eV, or by 0.3 for an early metal's d and 0.7 for a metal's p."}, "notes": ["Our DFT code projects the states on free atoms' orbitals, made orthogonal by Löwdin's method, and our own script averages over energy, so counts and shares are approximate.", "A shell's centre is the mean energy of the middle 80% of its filled states, over all its element's atoms, and its marks are the means around their 10% and 90% points. Its count includes its share of the bonds, so a formally empty shell has one too.", "Energies are from the valence-band top, and states are counted down to −12 eV, or −17 for Br 4p. A shell may have gaps between its marks, so its centre is a mean and needn't be a level. Weight in a distant band can pull a mark far out, and the centre too.", "The shares of the highest filled and the lowest empty state are means over any states that are degenerate with them. Those within 0.3 eV can differ, since a flatter band nearby can outweigh that state.", "The rest of the states lies in shells that aren't named, such as most elements' outer s, or in no orbital, as between the atoms. Most metals' empty p shells aren't projected on, so their neighbours' counts and shares take in part of that weight.", "These states are calculated without spin–orbit coupling, which would split Au 5d and Br 4p.", "The remaining notes are on the crystal's structure and ground state.", "In our tests on compounds of Rh, Ir, Pd, Pt or Au with oxygen or a halogen, the gap in r²SCAN+rVV10 was typically 30 to 50% narrower than HSE06's, which may itself be too wide."], "caution": "The crystal's structure or ground state is in some doubt; see the notes after the results.", "structure": {"cell": {"a": 6.91, "b": 4.222, "c": 13.352, "beta": 117.81}, "sites": [["Na", "2a", 0, 0, 0], ["Au", "2d", 0.5, 0, 0.5], ["Br", "4e", 0.2001, 0.1846, 0.8552], ["Br", "4e", 0.3201, 0.4967, 0.1209]], "relaxed_in": "r²SCAN+rVV10", "starting_structure": "a calculated one from the Open Quantum Materials Database"}, "values": {"filled_shells": {"Au 5d": {"electrons_per_atom": 9.2, "centre_eV": -3.65, "lower_mark_eV": -5.1, "upper_mark_eV": -1.2}, "Br 4p": {"electrons_per_atom": 5.4, "centre_eV": -1.51, "lower_mark_eV": -4.1, "upper_mark_eV": -0.3}}, "shares_within_0.3_eV_of_the_valence_band_top_percent": {"Br 4p": 91, "Au 5d": 8, "the rest": 1}, "shares_within_0.3_eV_of_the_conduction_band_bottom_percent": {"Br 4p": 68, "Au 5d": 28, "the rest": 4}, "shares_of_the_highest_filled_state_percent": {"Br 4p": 89, "Au 5d": 10, "the rest": 1}, "shares_of_the_lowest_empty_state_percent": {"Br 4p": 67, "Au 5d": 29, "the rest": 4}}, "ground_state": {"method": "r²SCAN+rVV10", "program": "our DFT code", "energy_above_hull_meV_per_atom": 0, "magnetic_order": "none"}, "notes_on_the_results": {"notes": ["The remaining notes are on the crystal's structure and ground state.", "Learned potentials relaxed some other structures of this formula and put them higher, and DFT didn't calculate them, so one may still be lower."]}, "run_times": {"this_property": ["Our DFT code, r²SCAN+rVV10 single point with density of states (12 atoms, 72 k-points, 520-point k-mesh for the density of states): 26 s on 16 vCPUs (AMD EPYC)."]}}